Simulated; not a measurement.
{"material": "amorphous Hf₀.₇Mg₀.₃O₁.₂₄N₀.₃₁ on SiGe", "family": "amorphous insulators on silicon, germanium and other cubic channels", "design": {"channel": "SiGe", "host": "Hf", "guest": "Mg", "share": 0.3, "nitrogen": 0.2}, "what": "one periodic stack of amorphous Hf₀.₇Mg₀.₃O₁.₂₄N₀.₃₁ and SiGe(001), with two interfaces", "formula": "Hf35Mg15Ge44N18O74Si44", "method": "A stack is periodic, with two abrupt interfaces on SiGe(001), and has no native oxide, interlayer, hydrogen or fixed charge. The insulator has just enough extra anions to take the electrons of the faces' cut bonds. The channel is an unstrained, ordered cell of eight atoms, and not a random alloy. The insulator was melted and quenched between the faces by the learned potential PET-MAD, with every mass set to 25 u, under restraints that keep the channel whole, its back bonds free of anions, the anions apart and the film unpolarised. Then r²SCAN relaxed it for up to about eight steps at one k-point, with the channel's inner planes held, and lined up the two sides by the potentials at their atoms. The insulator's edges are medians over 6 cells of the glass alone, which PET-MAD quenched and r²SCAN relaxed. They are from PBE0 with 1/ε∞ of exact exchange, in one snapshot of PET-MAD's zero-point and 300 K vibrations. The channel's edges are HSE06's at r²SCAN's lattice, with the valence edge raised as spin–orbit coupling raises r²SCAN's. The code is our DFT code, but for the channel's lattice and spin–orbit shift and the glass's ε∞, which are VASP's.", "check_against_measurements": {"summary": "This method failed its check, against internal photoemission from one group on 12 channels and photoemission from seven groups on silicon. Between channels, a change in the insulator's conduction edge over the channel's valence edge was 0.68 eV off (root mean square), where 0.5 was allowed and predicting no change gives 0.70. A change of insulator was 0.69 eV off for electrons, against 0.64, and 0.87 for holes, against 0.92. Without silica, both were about twice as far off as predicting no change. Against internal photoemission, the conduction edges of insulators other than silica lay 0.5 eV too low on silicon, on average, and 0.5 eV too high on germanium. Barriers for holes were 0.7 eV too high on average, and Al₂O₃'s and HfO₂'s on silicon 0.9 to 2.3 eV too high. Nine of the alloy channels weren't compared, SiGe among them. The channel's gap, which the barrier for electrons subtracts, is unchecked, as are the density, the permittivity and the bonds.", "properties": {}}, "caveats": ["The potential feels no long-range field, and it sets where the ions near the interface end up, and so the interface's dipole. Melting eight pairs again in r²SCAN moved their mean barriers by up to 0.7 eV, and the standard errors leave that out.", "A stack has a gap if r²SCAN gives it over 0.3 eV at its one k-point. The others are averaged in, and the mean is unsound if they are the majority.", "By our own rule, a cell is partly crystallised if its cations' strongest Bragg peak is over half a perfect crystal's. Glassy ones have 0.15 to 0.4 of it, and some lie between.", "The hybrid's gaps of these glasses can miss those of real films by about 2 eV either way. Silica's is 9.9 eV against a measured 8.9 (Afanas'ev and Stesmans, 2000)."], "this_stack": {"electron_barrier_ev": 2.228, "hole_barrier_ev": 1.662, "r2scan_gap_at_one_k_point_ev": 0.346}, "mean_of_all_stacks": {"electron_barrier_ev": 1.957, "hole_barrier_ev": 1.932, "percent_with_a_gap": 70.0}, "partly_crystallised": false, "strongest_bragg_peak_of_the_cations": 0.267, "mean_atom_of_the_channel_faces": {"bonds_to_insulator_anions": 1.875, "bonds_to_insulator_cations": 0.0, "bonds_along_the_face": 0.125, "share_with_under_four_bonds": 0.0}, "largest_force_left_ev_angstrom": 0.17, "quench_ps": 13.8, "structure_from_learned_potential": {"lattice_angstrom": [[11.106, 0.0, 0.0], [0.0, 11.106, 0.0], [0.0, 0.0, 31.406]], "sites_fractional": [["Si", 0.0329, 0.037, 0.4419], ["Ge", 0.1845, 0.2131, 0.4441], ["Si", 0.0196, 0.5073, 0.4474], ["Ge", 0.2344, 0.7065, 0.4463], ["Si", 0.5298, 0.0179, 0.4416], ["Ge", 0.7399, 0.2316, 0.4449], ["Si", 0.5163, 0.533, 0.4471], ["Ge", 0.7196, 0.7362, 0.4388], ["Si", 0.1094, 0.37, 0.3966], ["Ge", 0.3723, 0.1313, 0.4053], ["Si", 0.1247, 0.8711, 0.4041], ["Ge", 0.3798, 0.6184, 0.3956], ["Si", 0.6234, 0.3858, 0.4037], ["Ge", 0.8825, 0.126, 0.397], ["Si", 0.6224, 0.8826, 0.3936], ["Ge", 0.8829, 0.6236, 0.4011], ["Si", 0.9985, 0.2493, 0.3513], ["Ge", 0.2512, 0.9991, 0.3576], ["Si", 0.0025, 0.7525, 0.356], ["Ge", 0.2436, 0.4949, 0.3542], ["Si", 0.5013, 0.2546, 0.358], ["Ge", 0.752, 0.0032, 0.3524], ["Si", 0.5008, 0.7503, 0.353], ["Ge", 0.7513, 0.5004, 0.3559], ["Si", 0.1223, 0.125, 0.3094], ["Ge", 0.3778, 0.375, 0.3094], ["Si", 0.1223, 0.625, 0.3094], ["Ge", 0.3778, 0.875, 0.3094], ["Si", 0.6223, 0.125, 0.3094], ["Ge", 0.8778, 0.375, 0.3094], ["Si", 0.6223, 0.625, 0.3094], ["Ge", 0.8778, 0.875, 0.3094], ["Si", 0.0027, 0.0, 0.2652], ["Ge", 0.2472, 0.25, 0.2652], ["Si", 0.0027, 0.5, 0.2652], ["Ge", 0.2472, 0.75, 0.2652], ["Si", 0.5027, 0.0, 0.2652], ["Ge", 0.7472, 0.25, 0.2652], ["Si", 0.5027, 0.5, 0.2652], ["Ge", 0.7472, 0.75, 0.2652], ["Si", 0.1223, 0.375, 0.221], ["Ge", 0.3778, 0.125, 0.221], ["Si", 0.1223, 0.875, 0.221], ["Ge", 0.3778, 0.625, 0.221], ["Si", 0.6223, 0.375, 0.221], ["Ge", 0.8778, 0.125, 0.221], ["Si", 0.6223, 0.875, 0.221], ["Ge", 0.8778, 0.625, 0.221], ["Si", 0.0027, 0.25, 0.1768], ["Ge", 0.2472, 0.0, 0.1768], ["Si", 0.0027, 0.75, 0.1768], ["Ge", 0.2472, 0.5, 0.1768], ["Si", 0.5027, 0.25, 0.1768], ["Ge", 0.7472, 0.0, 0.1768], ["Si", 0.5027, 0.75, 0.1768], ["Ge", 0.7472, 0.5, 0.1768], ["Si", 0.1223, 0.125, 0.1326], ["Ge", 0.3778, 0.375, 0.1326], ["Si", 0.1223, 0.625, 0.1326], ["Ge", 0.3778, 0.875, 0.1326], ["Si", 0.6223, 0.125, 0.1326], ["Ge", 0.8778, 0.375, 0.1326], ["Si", 0.6223, 0.625, 0.1326], ["Ge", 0.8778, 0.875, 0.1326], ["Si", 0.9979, 0.0022, 0.0895], ["Ge", 0.2449, 0.2558, 0.0876], ["Si", 0.9971, 0.5039, 0.0853], ["Ge", 0.245, 0.7538, 0.089], ["Si", 0.4972, 0.0052, 0.0876], ["Ge", 0.744, 0.2544, 0.0881], ["Si", 0.4992, 0.5023, 0.0889], ["Ge", 0.7469, 0.7514, 0.0867], ["Si", 0.1198, 0.377, 0.0412], ["Ge", 0.3778, 0.1372, 0.0428], ["Si", 0.1147, 0.8766, 0.0462], ["Ge", 0.3784, 0.6313, 0.0458], ["Si", 0.6142, 0.3785, 0.0439], ["Ge", 0.8768, 0.1291, 0.0457], ["Si", 0.617, 0.879, 0.0442], ["Ge", 0.878, 0.637, 0.0382], ["Si", 0.0183, 0.2273, 0.0004], ["Ge", 0.2255, 0.0219, 0.0057], ["Si", 0.0267, 0.7463, 0.9952], ["Ge", 0.2353, 0.527, 0.0008], ["Si", 0.5174, 0.242, 0.9968], ["Ge", 0.7286, 0.0219, 0.0015], ["Si", 0.5135, 0.7395, 0.0017], ["Ge", 0.7213, 0.5197, 0.9992], ["O", 0.018, 0.5235, 0.7981], ["Mg", 0.9342, 0.333, 0.6933], ["N", 0.7955, 0.8762, 0.6474], ["O", 0.2571, 0.316, 0.9084], ["Hf", 0.2009, 0.1921, 0.8639], ["O", 0.3151, 0.7426, 0.4944], ["N", 0.5964, 0.2967, 0.6814], ["Hf", 0.4971, 0.6714, 0.6154], ["O", 0.5861, 0.4799, 0.7419], ["O", 0.7608, 0.9138, 0.7329], ["O", 0.4477, 0.0326, 0.8011], ["O", 0.6058, 0.6333, 0.98], ["Hf", 0.4839, 0.7727, 0.5091], ["N", 0.3528, 0.319, 0.6647], ["O", 0.6869, 0.4804, 0.5092], ["Hf", 0.2904, 0.3936, 0.6081], ["Hf", 0.8308, 0.5802, 0.6473], ["Mg", 0.7185, 0.2431, 0.8361], ["Mg", 0.289, 0.9714, 0.8216], ["O", 0.467, 0.4874, 0.6153], ["N", 0.1491, 0.5746, 0.4663], ["Hf", 0.8203, 0.3925, 0.5371], ["Hf", 0.5859, 0.9533, 0.7703], ["N", 0.9986, 0.6755, 0.63], ["O", 0.9848, 0.4172, 0.5655], ["O", 0.2258, 0.5586, 0.7303], ["Hf", 0.5536, 0.6682, 0.9121], ["O", 0.8228, 0.9429, 0.5632], ["Hf", 0.7301, 0.9137, 0.8873], ["Hf", 0.9795, 0.338, 0.7991], ["O", 0.1167, 0.3607, 0.8454], ["Hf", 0.713, 0.2562, 0.6343], ["N", 0.1515, 0.0897, 0.8086], ["Mg", 0.9327, 0.5686, 0.8502], ["O", 0.3692, 0.3812, 0.7462], ["O", 0.8724, 0.166, 0.6605], ["O", 0.7775, 0.7717, 0.4904], ["Mg", 0.0595, 0.8205, 0.8935], ["N", 0.7165, 0.9289, 0.8213], ["O", 0.5405, 0.6239, 0.5525], ["N", 0.1824, 0.2972, 0.4932], ["Hf", 0.2524, 0.4397, 0.7949], ["Mg", 0.8811, 0.0014, 0.6933], ["Mg", 0.9084, 0.8574, 0.5121], ["Hf", 0.2111, 0.3809, 0.7024], ["Mg", 0.083, 0.2811, 0.5463], ["Hf", 0.9184, 0.5778, 0.7467], ["O", 0.3329, 0.0731, 0.8774], ["O", 0.8348, 0.5818, 0.5722], ["O", 0.999, 0.5053, 0.6947], ["O", 0.4834, 0.2867, 0.9492], ["Hf", 0.2684, 0.4518, 0.5056], ["O", 0.2475, 0.7933, 0.6967], ["Hf", 0.1067, 0.8667, 0.7549], ["Hf", 0.4331, 0.3612, 0.89], ["N", 0.0137, 0.7291, 0.7298], ["Hf", 0.0287, 0.5935, 0.5709], ["N", 0.1283, 0.3285, 0.76], ["N", 0.5486, 0.7812, 0.749], ["N", 0.7731, 0.6404, 0.7099], ["O", 0.7786, 0.1921, 0.8972], ["O", 0.0526, 0.9754, 0.6274], ["O", 0.4361, 0.757, 0.8742], ["O", 0.6711, 0.6553, 0.6346], ["O", 0.859, 0.3813, 0.7492], ["Hf", 0.6579, 0.9367, 0.606], ["Mg", 0.6485, 0.6219, 0.7654], ["O", 0.8396, 0.3962, 0.8484], ["N", 0.2671, 0.8118, 0.7865], ["O", 0.3677, 0.5972, 0.7937], ["O", 0.3337, 0.1526, 0.7301], ["N", 0.9904, 0.8762, 0.8048], ["Hf", 0.1613, 0.4779, 0.8996], ["O", 0.613, 0.0999, 0.6244], ["Hf", 0.3847, 0.9258, 0.9095], ["O", 0.2792, 0.5207, 0.947], ["O", 0.9296, 0.4619, 0.4837], ["O", 0.9815, 0.485, 0.9081], ["Hf", 0.12, 0.6471, 0.6826], ["O", 0.346, 0.0483, 0.6431], ["Hf", 0.2796, 0.7043, 0.8426], ["O", 0.5644, 0.9829, 0.9044], ["O", 0.0902, 0.2536, 0.6803], ["O", 0.5303, 0.5086, 0.8913], ["Mg", 0.7177, 0.644, 0.5293], ["Hf", 0.3696, 0.7027, 0.7432], ["Hf", 0.4834, 0.444, 0.6911], ["O", 0.4454, 0.6272, 0.6834], ["O", 0.4634, 0.7851, 0.9554], ["O", 0.0018, 0.8077, 0.951], ["O", 0.5576, 0.2556, 0.8683], ["O", 0.6156, 0.2356, 0.783], ["O", 0.8841, 0.1797, 0.8074], ["Hf", 0.9416, 0.8521, 0.607], ["Hf", 0.4521, 0.1553, 0.6778], ["O", 0.9144, 0.9451, 0.8837], ["Mg", 0.8631, 0.096, 0.53], ["O", 0.1088, 0.1201, 0.9838], ["O", 0.5662, 0.8439, 0.5619], ["O", 0.347, 0.2992, 0.8262], ["O", 0.233, 0.8622, 0.8754], ["Hf", 0.352, 0.8757, 0.6506], ["N", 0.4432, 0.4652, 0.4865], ["O", 0.3767, 0.3546, 0.5535], ["O", 0.1105, 0.6549, 0.8694], ["O", 0.1741, 0.2542, 0.5986], ["O", 0.5492, 0.0598, 0.7213], ["O", 0.4896, 0.9317, 0.4801], ["O", 0.337, 0.7573, 0.6056], ["O", 0.6333, 0.1122, 0.4572], ["O", 0.9576, 0.1771, 0.5716], ["O", 0.2945, 0.5144, 0.8582], ["O", 0.7416, 0.4538, 0.9485], ["Hf", 0.6714, 0.7859, 0.6903], ["O", 0.8077, 0.2387, 0.497], ["O", 0.9426, 0.26, 0.9576], ["O", 0.7061, 0.7406, 0.8951], ["O", 0.118, 0.6339, 0.9916], ["O", 0.2956, 0.965, 0.9605], ["O", 0.6212, 0.1399, 0.9833], ["O", 0.0447, 0.1365, 0.886], ["O", 0.2017, 0.519, 0.5616], ["Hf", 0.4409, 0.2048, 0.7803], ["Mg", 0.1519, 0.1455, 0.7437], ["Hf", 0.0427, 0.1547, 0.6273], ["N", 0.5803, 0.6692, 0.4625], ["O", 0.0471, 0.011, 0.722], ["Hf", 0.8294, 0.8271, 0.7856], ["Hf", 0.8506, 0.3603, 0.9126], ["Mg", 0.9172, 0.0886, 0.9262], ["O", 0.8062, 0.6495, 0.7999], ["Mg", 0.6863, 0.3375, 0.7398], ["O", 0.82, 0.4048, 0.6514], ["O", 0.195, 0.5005, 0.6496], ["O", 0.0034, 0.7661, 0.5506], ["N", 0.5328, 0.849, 0.6493], ["Hf", 0.9824, 0.0472, 0.8317], ["N", 0.6804, 0.3324, 0.5764], ["Hf", 0.5402, 0.4358, 0.5497], ["O", 0.7837, 0.9868, 0.9506], ["O", 0.9651, 0.0063, 0.4873], ["Mg", 0.6071, 0.1564, 0.9172]]}, "structure_after_r2scan": {"lattice_angstrom": [[11.106, 0.0, 0.0], [0.0, 11.106, 0.0], [0.0, 0.0, 31.406]], "sites_fractional": [["Si", 0.0342, 0.0365, 0.4423], ["Ge", 0.1848, 0.2096, 0.4442], ["Si", 0.0193, 0.4999, 0.4451], ["Ge", 0.2296, 0.7009, 0.447], ["Si", 0.5286, 0.0125, 0.4434], ["Ge", 0.7398, 0.2274, 0.4457], ["Si", 0.5209, 0.5333, 0.4466], ["Ge", 0.7245, 0.7328, 0.4405], ["Si", 0.1151, 0.3687, 0.3941], ["Ge", 0.3737, 0.1278, 0.4037], ["Si", 0.1241, 0.8692, 0.4044], ["Ge", 0.3792, 0.619, 0.396], ["Si", 0.6263, 0.3845, 0.4041], ["Ge", 0.8827, 0.1244, 0.3973], ["Si", 0.624, 0.8786, 0.3944], ["Ge", 0.8817, 0.6203, 0.399], ["Si", 0.998, 0.2484, 0.3511], ["Ge", 0.2497, 0.9973, 0.3571], ["Si", 0.0028, 0.7519, 0.3562], ["Ge", 0.246, 0.4958, 0.3537], ["Si", 0.5021, 0.254, 0.3584], ["Ge", 0.7507, 0.0018, 0.3532], ["Si", 0.5001, 0.7499, 0.3531], ["Ge", 0.7496, 0.4972, 0.3549], ["Si", 0.1223, 0.125, 0.3094], ["Ge", 0.3778, 0.375, 0.3094], ["Si", 0.1223, 0.625, 0.3094], ["Ge", 0.3778, 0.875, 0.3094], ["Si", 0.6223, 0.125, 0.3094], ["Ge", 0.8778, 0.375, 0.3094], ["Si", 0.6223, 0.625, 0.3094], ["Ge", 0.8778, 0.875, 0.3094], ["Si", 0.0027, 0.0, 0.2652], ["Ge", 0.2472, 0.25, 0.2652], ["Si", 0.0027, 0.5, 0.2652], ["Ge", 0.2472, 0.75, 0.2652], ["Si", 0.5027, 0.0, 0.2652], ["Ge", 0.7472, 0.25, 0.2652], ["Si", 0.5027, 0.5, 0.2652], ["Ge", 0.7472, 0.75, 0.2652], ["Si", 0.1223, 0.375, 0.221], ["Ge", 0.3778, 0.125, 0.221], ["Si", 0.1223, 0.875, 0.221], ["Ge", 0.3778, 0.625, 0.221], ["Si", 0.6223, 0.375, 0.221], ["Ge", 0.8778, 0.125, 0.221], ["Si", 0.6223, 0.875, 0.221], ["Ge", 0.8778, 0.625, 0.221], ["Si", 0.0027, 0.25, 0.1768], ["Ge", 0.2472, 0.0, 0.1768], ["Si", 0.0027, 0.75, 0.1768], ["Ge", 0.2472, 0.5, 0.1768], ["Si", 0.5027, 0.25, 0.1768], ["Ge", 0.7472, 0.0, 0.1768], ["Si", 0.5027, 0.75, 0.1768], ["Ge", 0.7472, 0.5, 0.1768], ["Si", 0.1223, 0.125, 0.1326], ["Ge", 0.3778, 0.375, 0.1326], ["Si", 0.1223, 0.625, 0.1326], ["Ge", 0.3778, 0.875, 0.1326], ["Si", 0.6223, 0.125, 0.1326], ["Ge", 0.8778, 0.375, 0.1326], ["Si", 0.6223, 0.625, 0.1326], ["Ge", 0.8778, 0.875, 0.1326], ["Si", 0.9994, 0.0016, 0.0898], ["Ge", 0.2481, 0.252, 0.088], ["Si", 0.9981, 0.5024, 0.0855], ["Ge", 0.2478, 0.7508, 0.0887], ["Si", 0.4993, 0.003, 0.088], ["Ge", 0.7468, 0.2518, 0.0884], ["Si", 0.5011, 0.4998, 0.0891], ["Ge", 0.7479, 0.7496, 0.0873], ["Si", 0.1213, 0.3716, 0.0422], ["Ge", 0.3823, 0.1339, 0.0427], ["Si", 0.1182, 0.8773, 0.0469], ["Ge", 0.3812, 0.6253, 0.0447], ["Si", 0.6165, 0.374, 0.0444], ["Ge", 0.8797, 0.1277, 0.0451], ["Si", 0.6195, 0.8762, 0.0444], ["Ge", 0.8784, 0.6353, 0.0384], ["Si", 0.0255, 0.2226, 0.0001], ["Ge", 0.2342, 0.0147, 0.0059], ["Si", 0.0326, 0.7428, 0.9975], ["Ge", 0.2339, 0.5187, 0.0013], ["Si", 0.5246, 0.2358, 0.997], ["Ge", 0.7354, 0.0147, 0.0019], ["Si", 0.5199, 0.7329, 0.0021], ["Ge", 0.7269, 0.5124, 0.0009], ["O", 0.9968, 0.5157, 0.8015], ["Mg", 0.9408, 0.3261, 0.6909], ["N", 0.8131, 0.8689, 0.6461], ["O", 0.2673, 0.3137, 0.9069], ["Hf", 0.2095, 0.1835, 0.8653], ["O", 0.3135, 0.7318, 0.4942], ["N", 0.6027, 0.2809, 0.6759], ["Hf", 0.5011, 0.6615, 0.616], ["O", 0.6059, 0.468, 0.7361], ["O", 0.7678, 0.9105, 0.7315], ["O", 0.4583, 0.0207, 0.8018], ["O", 0.6164, 0.6299, 0.9813], ["Hf", 0.4824, 0.765, 0.5097], ["N", 0.3547, 0.3166, 0.6652], ["O", 0.692, 0.4957, 0.5097], ["Hf", 0.2976, 0.3882, 0.607], ["Hf", 0.8371, 0.5781, 0.6417], ["Mg", 0.7268, 0.2363, 0.8362], ["Mg", 0.2984, 0.9639, 0.821], ["O", 0.4755, 0.4758, 0.6147], ["N", 0.1431, 0.5684, 0.467], ["Hf", 0.8235, 0.399, 0.5334], ["Hf", 0.5954, 0.9465, 0.769], ["N", 0.0111, 0.6687, 0.6303], ["O", 0.993, 0.4216, 0.5582], ["O", 0.2527, 0.5507, 0.7294], ["Hf", 0.567, 0.6631, 0.9129], ["O", 0.8459, 0.9294, 0.5619], ["Hf", 0.7402, 0.9023, 0.886], ["Hf", 0.9928, 0.3342, 0.7985], ["O", 0.1052, 0.3411, 0.8503], ["Hf", 0.7268, 0.2511, 0.6294], ["N", 0.1598, 0.0821, 0.809], ["Mg", 0.8832, 0.5546, 0.847], ["O", 0.3983, 0.3643, 0.7456], ["O", 0.8825, 0.162, 0.661], ["O", 0.7992, 0.7595, 0.489], ["Mg", 0.0763, 0.8089, 0.8923], ["N", 0.723, 0.9179, 0.8204], ["O", 0.5284, 0.6179, 0.5523], ["N", 0.1844, 0.2937, 0.4926], ["Hf", 0.2909, 0.4315, 0.7913], ["Mg", 0.8899, 0.9957, 0.6923], ["Mg", 0.9277, 0.8503, 0.5113], ["Hf", 0.2103, 0.3786, 0.7015], ["Mg", 0.0831, 0.2762, 0.5457], ["Hf", 0.924, 0.5663, 0.7443], ["O", 0.3457, 0.0689, 0.8791], ["O", 0.8474, 0.5889, 0.5722], ["O", 0.029, 0.4885, 0.6985], ["O", 0.4875, 0.28, 0.9499], ["Hf", 0.275, 0.4476, 0.5052], ["O", 0.2625, 0.7849, 0.692], ["Hf", 0.1132, 0.8588, 0.7555], ["Hf", 0.44, 0.3524, 0.8891], ["N", 0.0278, 0.7162, 0.7304], ["Hf", 0.0459, 0.5924, 0.5704], ["N", 0.1484, 0.3301, 0.7627], ["N", 0.5594, 0.7775, 0.7456], ["N", 0.7863, 0.6355, 0.7059], ["O", 0.7896, 0.1803, 0.8982], ["O", 0.0702, 0.9726, 0.6263], ["O", 0.4531, 0.7498, 0.874], ["O", 0.6776, 0.6543, 0.6303], ["O", 0.8695, 0.3687, 0.7468], ["Hf", 0.6813, 0.9216, 0.6012], ["Mg", 0.6501, 0.6133, 0.7615], ["O", 0.8212, 0.3874, 0.8499], ["N", 0.278, 0.8033, 0.7849], ["O", 0.3988, 0.5945, 0.7917], ["O", 0.3327, 0.1412, 0.7301], ["N", 0.9947, 0.8687, 0.8043], ["Hf", 0.1569, 0.4767, 0.8936], ["O", 0.6631, 0.0924, 0.6071], ["Hf", 0.3943, 0.9191, 0.9093], ["O", 0.2505, 0.5205, 0.9463], ["O", 0.9238, 0.4387, 0.4755], ["O", 0.9751, 0.4889, 0.9038], ["Hf", 0.1326, 0.6418, 0.6822], ["O", 0.3626, 0.0489, 0.6385], ["Hf", 0.302, 0.6949, 0.841], ["O", 0.5767, 0.9718, 0.9051], ["O", 0.0977, 0.2438, 0.682], ["O", 0.5322, 0.5029, 0.8967], ["Mg", 0.7174, 0.6617, 0.5355], ["Hf", 0.3803, 0.7003, 0.7408], ["Hf", 0.4962, 0.4339, 0.6875], ["O", 0.4608, 0.621, 0.6808], ["O", 0.4709, 0.7766, 0.9557], ["O", 0.0241, 0.7887, 0.9504], ["O", 0.5689, 0.2493, 0.8693], ["O", 0.6277, 0.2267, 0.783], ["O", 0.8976, 0.1757, 0.8093], ["Hf", 0.9608, 0.8466, 0.6067], ["Hf", 0.4452, 0.1549, 0.6792], ["O", 0.9214, 0.932, 0.8841], ["Mg", 0.863, 0.092, 0.5321], ["O", 0.1175, 0.1153, 0.9857], ["O", 0.6115, 0.8231, 0.553], ["O", 0.3598, 0.2847, 0.8252], ["O", 0.2503, 0.8552, 0.8734], ["Hf", 0.365, 0.876, 0.6461], ["N", 0.4469, 0.4625, 0.4848], ["O", 0.3807, 0.3496, 0.5513], ["O", 0.1394, 0.6499, 0.8684], ["O", 0.1757, 0.254, 0.5981], ["O", 0.5502, 0.0669, 0.7241], ["O", 0.4847, 0.9288, 0.4819], ["O", 0.3547, 0.7639, 0.5991], ["O", 0.6304, 0.1098, 0.4571], ["O", 0.9572, 0.1769, 0.5733], ["O", 0.3073, 0.5008, 0.8545], ["O", 0.7502, 0.4424, 0.9512], ["Hf", 0.6826, 0.7809, 0.6878], ["O", 0.8028, 0.2337, 0.4983], ["O", 0.9565, 0.2557, 0.9561], ["O", 0.7225, 0.7263, 0.8931], ["O", 0.1211, 0.6311, 0.0065], ["O", 0.3031, 0.9564, 0.9606], ["O", 0.6278, 0.1333, 0.9838], ["O", 0.0635, 0.1094, 0.8885], ["O", 0.2155, 0.5176, 0.5614], ["Hf", 0.4549, 0.1905, 0.7787], ["Mg", 0.1565, 0.1405, 0.7441], ["Hf", 0.0493, 0.1499, 0.6275], ["N", 0.5798, 0.6723, 0.4622], ["O", 0.0531, 0.0024, 0.7223], ["Hf", 0.8346, 0.819, 0.7836], ["Hf", 0.8556, 0.3539, 0.9123], ["Mg", 0.9253, 0.0787, 0.926], ["O", 0.7988, 0.6431, 0.797], ["Mg", 0.6968, 0.3205, 0.7369], ["O", 0.8353, 0.4024, 0.6483], ["O", 0.205, 0.4987, 0.6472], ["O", 0.0272, 0.7621, 0.5501], ["N", 0.545, 0.848, 0.6455], ["Hf", 0.9929, 0.0386, 0.8324], ["N", 0.6885, 0.3411, 0.5743], ["Hf", 0.5445, 0.4338, 0.5478], ["O", 0.7941, 0.9754, 0.9521], ["O", 0.9712, 0.0076, 0.4883], ["Mg", 0.6163, 0.1468, 0.917]]}, "definitions": "The barrier for holes is the channel's valence edge less the insulator's, and that for electrons is the insulator's conduction edge less the channel's. By our own rule, the glass's valence edge passes over one filled level for every 20 anions, which in oxides usually puts it 0.2 to 0.7 eV under the highest, and with nitrogen can put it further. Its conduction edge passes over up to as many empty levels that are spread over fewer than ten atoms.", "run_times": ["r²SCAN and HSE06 on the channel's crystal in our DFT code (8 atoms): 40 s on 16 vCPUs (AMD EPYC).", "melt, quench and vibrations of the glass with PET-MAD, 6 runs (109 atoms): 2,647 to 2,708 s each on 4 vCPUs (AMD EPYC).", "r²SCAN relaxation of the glass in our DFT code, 6 runs (109 atoms): 307 to 962 s each on 16 vCPUs (AMD EPYC, Intel Xeon).", "levels of the glass in our DFT code, once with HSE06 and twice with dielectric-dependent PBE0, 6 runs (109 atoms): 606 to 1,648 s each on 16 vCPUs (AMD EPYC, Intel Xeon).", "melt and quench of the insulator on the channel with PET-MAD, 10 runs (230 atoms): 493 to 1,483 s each on 16 vCPUs (AMD EPYC, Intel Xeon).", "r²SCAN relaxation of the stack in our DFT code, 10 runs (230 atoms): 361 to 1,112 s each on 16 vCPUs (AMD EPYC, Intel Xeon)."]}